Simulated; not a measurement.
{"formula": "ZnMn2(PO4)2·H2O", "space_group": "P2_1/c", "property": "relaxed structure and formation energy", "method": {"name": "r²SCAN+U (U = 1.7 eV on Mn)", "program": "dft", "known_error": "On oxides and halides with a U in our tests, it missed measured formation enthalpies by 0.03 eV per atom and volumes by 1% on average. Its competing phases and elements may have used any of our builds. Put on one zero, their energies agreed within 0.13 meV per atom in nine of ten, but about one magnetic run in fifty ended in another state."}, "notes": ["The hull is built from a list of measured and predicted phases of these elements, in the same method. Most of those were relaxed by a learned potential and then loosely by DFT, which in a few left the potential's cell as it was.", "The energies of the metals with a U, and of O₂, F₂ and Cl₂, each have a shift that is fitted to measured formation enthalpies.", "A label such as Mn1 counts that element's sites, in the structure's order.", "Our list of phases has no other structure of this formula, so none was compared.", "In our tests on oxides of divalent Mn or Ni, the gap in r²SCAN with a U was mostly too narrow, by up to 1.8 eV.", "r²SCAN+U can choose the wrong magnetic order, or give one to a crystal that really has none."], "caution": "Some of these results are doubtful; see the notes after them.", "values": {"formation_energy_eV_per_atom": -2.138, "energy_above_hull_meV_per_atom": 0, "band_gap_eV": 3.68, "gap_is_direct": true, "least_direct_gap_eV": 3.68, "density_g_per_cm3": 3.67, "volume_Å3_per_atom": 10.83, "magnetic_order": "antiferromagnetic", "kind_of_order_is_decided_in_this_method": true, "net_moment_μB_per_formula_unit": 0.0, "dimensions_of_bonding": 3, "is_polar": false, "nearest_neighbours_Å": {"H–O": 0.97, "P–O": 1.54, "Zn–O": 1.95, "Mn–O": 2.14}, "neighbours": {"Zn": "5 O (4 at 1.95 to 2.03 and 1 at 2.38 Å)", "Mn1": "6 O at 2.14 to 2.26 Å [MnO₆ octahedron, angles 77 to 104°]", "Mn2": "6 O (5 at 2.14 to 2.18 and 1 at 2.50 Å)", "H1": "1 O at 0.97 Å, facing 1 O at 2.06 Å (O–H···O 135°)", "H2": "1 O at 0.99 Å, facing 1 O at 1.77 Å (O–H···O 165°)", "P1 and P2": "4 O at 1.54 to 1.56 Å", "O1": "1 P at 1.54 Å, 1 Mn at 2.15 Å and 1 Zn at 2.38 Å", "O2": "1 P at 1.56 Å, 1 Zn at 1.99 Å and 1 Mn at 2.14 Å", "O3, O7, O8 and O9": "1 P at 1.54 Å and 2 Mn at 2.14 to 2.26 Å", "O4": "1 P at 1.54 Å and 1 Zn at 1.95 Å (P–O–Zn 113°)", "O5": "1 P at 1.56 Å and 2 Zn at 2.02 and 2.03 Å", "O6": "2 H at 0.97 and 0.99 Å (103° apart) and 2 Mn at 2.18 and 2.50 Å (Mn–O–Mn 90°)"}, "shortest_distances_of_other_pairs_Å": {"Zn–Zn": 3.09, "Mn–Mn": 3.17, "Zn–Mn": 3.56}, "lowest_mixture_of_other_formulas": [{"formula": "Mn5(HPO4)2(PO4)2·4H2O", "space_group": "C2/c", "share_of_atoms": 0.332, "formation_energy_eV_per_atom": -1.94, "structure_is_from": "the Materials Project"}, {"formula": "Mn6(PO4)4·H2O", "space_group": "Cc", "share_of_atoms": 0.33, "formation_energy_eV_per_atom": -2.297, "structure_is_from": "the Materials Project"}, {"formula": "Zn2Mn(PO4)2", "space_group": "P2_1/c", "share_of_atoms": 0.185, "formation_energy_eV_per_atom": -2.301, "structure_is_by_analogy": true}, {"formula": "Zn2(PO4)(OH)", "space_group": "P-1", "share_of_atoms": 0.153, "formation_energy_eV_per_atom": -2.004, "structure_is_from": "the Materials Project"}], "energy_above_that_mixture_meV_per_atom": -4}, "measured": ["Measured at an unlisted temperature: a = 8.178 Å, b = 10.174 Å, c = 9.418 Å and β = 118.27° (Alhakmi et al., Acta Crystallographica E, 2015; COD 2240385). The relaxed volume is 0.4% larger. In the measured cell, the relaxed fractional coordinates put every atom but H within 0.08 Å of its measured place, and every H within 0.23 Å. A measured place of H is often rough, above all where it was found with X-rays, which hardly see H and put it too near the atom that it is bonded to.", "Measured: volume 10.78 Å³/atom (296 K, diffraction)."], "structure": {"cell": {"a": 8.186, "b": 10.179, "c": 9.426, "beta": 118.08}, "sites": [["Zn", "4e", 0.0657, 0.1192, 0.4383], ["Mn", "4e", 0.2607, 0.6157, 0.7809], ["Mn", "4e", 0.4197, 0.6402, 0.5334], ["H", "4e", 0.1972, 0.0965, 0.8227], ["H", "4e", 0.2682, 0.1301, 0.0013], ["P", "4e", 0.0229, 0.1773, 0.1352], ["P", "4e", 0.3756, 0.5846, 0.1726], ["O", "4e", 0.0279, 0.7215, 0.7707], ["O", "4e", 0.1128, 0.063, 0.2583], ["O", "4e", 0.1503, 0.6322, 0.5167], ["O", "4e", 0.1642, 0.2338, 0.0869], ["O", "4e", 0.1721, 0.5326, 0.0935], ["O", "4e", 0.3049, 0.0854, 0.9275], ["O", "4e", 0.3925, 0.6852, 0.3001], ["O", "4e", 0.4115, 0.6499, 0.0427], ["O", "4e", 0.4913, 0.5316, 0.7524]], "relaxed_in": "r²SCAN+U (U = 1.7 eV on Mn)", "before_relaxation": {"source": "a measured one from the Crystallography Open Database", "space_group": "P2_1/c", "cell": {"a": 8.178, "b": 10.174, "c": 9.418, "beta": 118.27}, "sites": [["Zn", "4e", 0.0643, 0.1203, 0.4382], ["Mn", "4e", 0.2618, 0.617, 0.7812], ["Mn", "4e", 0.4206, 0.6412, 0.5342], ["H", "4e", 0.2062, 0.0969, 0.8269], ["H", "4e", 0.2953, 0.1203, 0.0077], ["P", "4e", 0.0217, 0.1744, 0.1361], ["P", "4e", 0.3773, 0.5846, 0.1729], ["O", "4e", 0.0299, 0.7272, 0.7672], ["O", "4e", 0.1108, 0.0591, 0.2567], ["O", "4e", 0.1529, 0.6319, 0.5169], ["O", "4e", 0.1624, 0.2331, 0.0897], ["O", "4e", 0.1738, 0.533, 0.0917], ["O", "4e", 0.3072, 0.0857, 0.9258], ["O", "4e", 0.3941, 0.6843, 0.3011], ["O", "4e", 0.415, 0.6508, 0.0445], ["O", "4e", 0.4903, 0.5322, 0.7518]]}}, "notes_on_the_results": {"notes": ["DFT reaches this structure both by itself and after a learned potential has taken the relaxation's first steps. No distortion of lower symmetry was looked for, except any that an order of spins or orbitals brings, so the crystal may be unstable against one.", "Through its 5 O, Zn shares edges with 1 Zn and 1 P, and corners with 2 Mn and 3 P. Through its 6 O, Mn1 shares edges with 2 Mn, and corners with 2 Zn and 6 P. Through its 6 O, Mn2 shares edges with 3 Mn, and corners with 4 P. Through its 4 O, P1 shares an edge with 1 Zn, and corners with 1 Zn and 4 Mn. Through its 4 O, P2 shares corners with 2 Zn and 6 Mn.", "The formation energy is relative to hcp Zn, Mn's fitted energy, H₂ molecules, black P (measured enthalpies usually start from red P or else from white P, which lies higher) and O₂'s fitted energy.", "The relaxed crystal is itself among the listed phases, one from the Materials Project, and the Materials Project or the COD lists a sample in its space group.", "In rougher runs, whose k-points may differ, another magnetic order lies only 1.8 meV per Mn above the one that is given, and has a gap in r²SCAN+U that is about 0.3 eV narrower.", "Occupations of the d shells' natural orbitals, out of 1 for each spin, with U = 1.7 eV on Mn: Mn1, majority 1.00 × 3, 0.99 × 2 and minority 0.08, 0.07, 0.02 × 3; Mn2, majority 1.00 × 3, 0.99 × 2 and minority 0.09, 0.07, 0.03, 0.02 × 2.", "The band gap is direct, at Γ."]}, "run_times": {"relaxation_and_ground_state": ["The learned potential PET-OMat, first guess at the structure, which DFT may not use (64 atoms): 19 s on 4 vCPUs (AMD EPYC).", "r²SCAN+U single point, 59 runs (spin-polarised): from 11 s (64 atoms, 12 k-points, light settings) to 1.8 min (64 atoms, 60 k-points) on 16 vCPUs (AMD EPYC), summing to 23 min.", "r²SCAN+U relaxation, 2 runs (64 atoms, spin-polarised, 7 steps): 40 s (16 k-points) and 42 s (12 k-points) on 16 vCPUs (AMD EPYC).", "r²SCAN+U single point with band energies, 2 runs (64 atoms, 60 k-points, spin-polarised): 1.8 min (bands at 21 k-points) and 3.5 min (bands at 68 k-points) on 16 vCPUs (AMD EPYC).", "Together these used 7.9 vCPU-hours."]}}